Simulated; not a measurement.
{"formula": "Sc3SnB", "space_group": "Pm-3m", "property": "phonon-limited electrical resistivity", "method": {"name": "Harmonic phonons and their coupling to the electrons by linear response in PBEsol, with spin–orbit coupling, and then the Boltzmann equation, whose result our own script scales to the converged plasma energy", "program": "dft", "known_error": "In our tests on 16 heavy metals it gave 0.6 to 1.3 times the measured resistivities, and typically 0.85 times."}, "notes": ["The mesh of phonons stands for a supercell 14 Å wide. The electrons' smearing of 0.4 eV, with which the phonons were calculated, can hide a weak charge-density wave. For the sums over the Fermi surface, the phonons and their coupling were interpolated onto a much denser mesh.", "The wire is a square one along an edge of the cubic cell, whose walls scatter every electron diffusely. Wires in other directions may differ: in our two tests on cubic metals, they gave up to 7% more in NiAl, and about twice as much in ReO₃.", "In our tests on 19 superconductors, which were without spin–orbit coupling, λ in PBEsol missed the value inferred from experiment by a factor of 1.4 on average.", "It's in PBEsol since we don't run r²SCAN's linear response with spin–orbit coupling."], "caution": "Some of these results are doubtful; see the notes after them.", "structure": {"cell": {"a": 4.647}, "sites": [["Sc", "3c", 0, 0.5, 0.5], ["Sn", "1a", 0, 0, 0], ["B", "1b", 0.5, 0.5, 0.5]], "relaxed_in": "r²SCAN", "starting_structure": "a measured one from the Crystallography Open Database"}, "values": {"resistivity_300K_microohm_cm": 59, "resistivity_rise_300K_percent_per_K": 0.41, "resistivity_77K_microohm_cm": 6.8, "resistivity_of_8nm_wire_along_best_of_three_axes_300K_microohm_cm": 120, "current_weighted_mean_free_path_300K_nm": 9.6, "drude_lifetime_300K_fs": 31, "electronic_thermal_conductivity_by_wiedemann_franz_300K_W_per_m_K": 12, "plasma_energy_eV": 1.6, "root_mean_square_fermi_speed_1e6_m_per_s": 0.26, "states_of_both_spins_at_fermi_level_per_eV_per_atom": 0.3, "electron_phonon_coupling_lambda": 0.16, "transport_electron_phonon_coupling": 0.17, "phonon_energy_below_which_half_of_the_transport_coupling_lies_meV": 21, "phonon_energy_below_which_half_of_the_resistivity_at_77K_lies_meV": 20}, "ground_state": {"method": "r²SCAN", "program": "dft", "energy_above_hull_meV_per_atom": 0, "magnetic_order": "none"}, "notes_on_the_results": {"notes": ["The ground state is a semimetal, whose bands overlap by under 0.5 eV, so the values depend strongly on where the functional puts the bands' edges. Two such crystals that we compared with measurements got only about a third of their measured resistivities.", "The values aren't for the structure given, but for the one to which it relaxes again in PBEsol without spin–orbit coupling, where its volume is 2.9% smaller.", "In μΩ cm, the resistivity is 1207 times the transport coupling, λ_tr, over the square of the plasma energy in eV, times 0.87 for how fully 300 K excites the phonons, and times 0.87 for the rest: the current favours the states that scatter least, and the bands change within kT of the Fermi level. The rise with temperature and the value at 77 K are by Ziman's formula, which at 77 K lay 10 to 80% above the full Boltzmann equation in our tests.", "The mean free path isn't scaled to the converged plasma energy, and its convergence with the mesh for the Fermi surface wasn't checked. With an eighth of the points on the mesh for the Fermi surface, the resistivity comes out within 1%, and the wire's differs by under 1%. The density of states on the mesh for the Fermi surface is 5% above the converged one, so λ is probably about as much too high. The figure that is given for the states at the Fermi level is the converged one, and not the mesh's. The phonons' own mesh wasn't refined. The phonons were calculated directly at none of the wavevectors that would double the primitive cell, so an instability there could be missed.", "The remaining notes are on the crystal's structure and ground state.", "Its volume ends 5% larger than in the measured structure from which it began, which is beyond the usual error."]}, "run_times": {"this_property": ["PBEsol single point, 2 runs (5 atoms): 4 s (5×5×5 k-mesh) and 9 s (11×11×11 k-mesh) on 4 vCPUs (Intel Xeon).", "PBEsol relaxation (5 atoms, 500 k-points, 5 steps): 8 s on 4 vCPUs (Intel Xeon 6975P-C).", "PBEsol+SOC DFPT electron–phonon coupling with its ground state, Boltzmann resistivity and Eliashberg equations (5 atoms, 9×9×9 k-mesh, 3×3×3 q-mesh, 22×22×22 fine k- and q-mesh): 11 min on 60 vCPUs (Intel Xeon).", "Together these used 11 vCPU-hours."]}}